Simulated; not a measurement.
{"formula": "Y(SeH)Se", "space_group": "Pmn2_1", "property": "spin–orbit splittings at the band edges", "method": {"name": "r²SCAN with spin–orbit coupling", "program": "dft", "known_error": "In our tests on 11 semiconductors with no atom heavier than tellurium, r²SCAN's split-off energies were typically 5% under the measured ones (in Carrier and Wei, arXiv:cond-mat/0403409), while its gaps are usually too narrow, and its spin splittings have had only one test against measurement (Sakano et al., arXiv:1205.3005)."}, "notes": ["The bands, and so the gap, were made self-consistent with spin–orbit coupling, with no atom moved.", "Coordinates of k are in the reciprocal axes of the conventional cell.", "The remaining notes are on the crystal's structure and ground state.", "The gap in r²SCAN+rVV10 is typically 20 to 30% too narrow, by our tests."], "caution": "Some of these results are doubtful; see the notes after them.", "structure": {"cell": {"a": 4.153, "b": 8.252, "c": 5.63}, "sites": [["Y", "2a", 0, 0.1354, 0], ["H", "2a", 0, 0.5905, 0.2795], ["Se", "2a", 0, 0.11, 0.5013], ["Se", "2a", 0, 0.6247, 0.5362]], "relaxed_in": "r²SCAN+rVV10", "starting_structure": "a calculated one from the Alexandria database"}, "values": {"r²SCAN_gap_without_the_coupling_eV": 1.97, "r²SCAN_gap_with_the_coupling_eV": 1.84, "valence_top_at": "Γ", "conduction_bottom_at": "near k = (0.41, 0, 0)", "valence_spin_splitting_meV": 0, "valence_spin_splitting_coefficient_α_eV_Å": "under 0.05", "conduction_spin_splitting_meV": 1}, "ground_state": {"method": "r²SCAN+rVV10", "program": "dft", "energy_above_hull_meV_per_atom": 37, "magnetic_order": "none"}, "notes_on_the_results": {"notes": ["Without the coupling, the valence edge at Γ has three levels within 754 meV. With it, the second pair of levels there lies 242 meV lower than the first, and the third 904 meV lower. The closest fit to one threefold level has a split-off energy of 378 meV. That doesn't count as a value, since levels so far apart may be unrelated, and fit by chance.", "Without the coupling, the conduction edge isn't a threefold level that lies clear of the other bands, so it gets no split-off energy.", "Spins at the valence edge: the band's two branches lie within 1 meV of each other. Near Γ they have no splitting that is linear in k, or one with a coefficient under 0.05 eV Å. The fit gives about 0.011, which is too small to be resolved here.", "Spins at the conduction edge: the band's two branches lie 1.2 meV apart. The edge lies 0.142 Å⁻¹ from the zone-boundary point k = (0.5, 0, 0), where time reversal makes them meet, and 85 meV lower than the band there. That is more than the splitting, so the edge has been moved by something else, and no linear coefficient describes it."]}, "run_times": {"this_property": ["r²SCAN single point, 2 runs (8 atoms): 9 s (48 k-points) and 19 s (210 k-points) on 4 vCPUs (Intel Xeon).", "r²SCAN single point with band energies, 2 runs (8 atoms, 48 k-points): 13 s (bands at 11 k-points) and 46 s (bands at 88 k-points) on 4 vCPUs (Intel Xeon).", "r²SCAN+SOC single point with band energies (8 atoms, 48 k-points, with a search for the band edges over many further k-points): 51 s on 16 vCPUs (Intel Xeon).", "Together these used 19 vCPU-minutes."]}}